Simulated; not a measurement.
{"series": "Loss of Cl from TaCl4Z as a radical, in the gas", "what_changes": "the ligand Z, which stays", "about": "These values are gathered from the members' own records, and the series may have further members that aren't given here. A pair of members is compared in the methods that have both. The methods disagree on it if two put it in opposite orders, each by more than any stated margin, and it's otherwise too close to tell if one is within that margin. Signs are counted likewise. A percentage is null where the mean size is within the margin. Agreement between methods doesn't show that they're right.", "quantities": [{"quantity": "the reaction's enthalpy at 298 K, in kJ/mol", "methods_and_checks": ["Single points, in Gaussian bases, on PBE0-D3(BJ) structures, with shared vibrational and spin–orbit terms. CCSD(T) is in a triple-zeta basis, with MP2's correction to quadruple zeta. A member may never have been made. The check that follows covers only the members that are marked as within it. On 30 measured transition metals' bond enthalpies (nearly all to F, Cl or methyl, and none of them to Zr or Hf), ωB97M-V is off by a mean of 18 kJ/mol (4.8%), and passes the marks that were set beforehand."], "members": [{"member": "TaCpCl4 (Z = Cp)", "note": "It's within the check.", "ωB97M-V": 318.4, "PBE0-D3(BJ)": 323.4, "r²SCAN-D4": 330.2, "ωB97M(2)": 326.8, "CCSD(T)": 321.2}, {"member": "TaHCl4 (Z = H)", "note": "It's within the check.", "ωB97M-V": 376.4, "PBE0-D3(BJ)": 387.8, "r²SCAN-D4": 398.5, "ωB97M(2)": 386.5, "CCSD(T)": 381.7}, {"member": "TaMeCl4 (Z = Me)", "note": "It's within the check.", "ωB97M-V": 365.1, "PBE0-D3(BJ)": 373.2, "r²SCAN-D4": 383.9, "ωB97M(2)": 374.9, "CCSD(T)": 370.4}, {"member": "TaEtCl4 (Z = Et)", "note": "It's within the check.", "ωB97M-V": 367.3, "PBE0-D3(BJ)": 374.6, "r²SCAN-D4": 385.3, "ωB97M(2)": 377.1, "CCSD(T)": 372.6}, {"member": "Ta(CF3)Cl4 (Z = CF3, trifluoromethyl)", "note": "It's within the check.", "ωB97M-V": 353.5, "PBE0-D3(BJ)": 362.1, "r²SCAN-D4": 376.1, "ωB97M(2)": 364.8, "CCSD(T)": 359.5}, {"member": "Ta(SiH3)Cl4 (Z = SiH3, silyl)", "note": "It's within the check.", "ωB97M-V": 368.6, "PBE0-D3(BJ)": 376.3, "r²SCAN-D4": 385.1, "ωB97M(2)": 378.1, "CCSD(T)": 372.5}, {"member": "TaFCl4 (Z = F)", "note": "It's within the check.", "ωB97M-V": 363.3, "PBE0-D3(BJ)": 370.9, "r²SCAN-D4": 384.6, "ωB97M(2)": 373.8, "CCSD(T)": 368.9}, {"member": "TaCl5 (Z = Cl)", "note": "It's within the check.", "ωB97M-V": 341.2, "PBE0-D3(BJ)": 352.0, "r²SCAN-D4": 364.2, "ωB97M(2)": 351.8, "CCSD(T)": 346.9}, {"member": "TaCl4Br (Z = Br)", "note": "It's within the check.", "ωB97M-V": 338.5, "PBE0-D3(BJ)": 349.9, "r²SCAN-D4": 361.9, "ωB97M(2)": 349.8, "CCSD(T)": 344.7}, {"member": "TaCl4I (Z = I)", "note": "It's within the check.", "ωB97M-V": 335.5, "PBE0-D3(BJ)": 347.3, "r²SCAN-D4": 358.8, "ωB97M(2)": 347.4, "CCSD(T)": 342.2}, {"member": "TaCl4(NH2) (Z = NH2, amido)", "note": "It's within the check.", "ωB97M-V": 374.0, "PBE0-D3(BJ)": 379.7, "r²SCAN-D4": 393.4, "ωB97M(2)": 384.4, "CCSD(T)": 379.3}, {"member": "TaCl4(NMe2) (Z = NMe2, dimethylamido)", "note": "It's within the check.", "ωB97M-V": 359.4, "PBE0-D3(BJ)": 364.1, "r²SCAN-D4": 375.6, "ωB97M(2)": 368.4, "CCSD(T)": 362.4}, {"member": "TaCl4(NEtMe) (Z = NEtMe, ethylmethylamido)", "note": "It's within the check.", "ωB97M-V": 358.4, "PBE0-D3(BJ)": 363.6, "r²SCAN-D4": 374.3, "ωB97M(2)": 367.4, "CCSD(T)": 362.4}, {"member": "TaCl4(NEt2) (Z = NEt2, diethylamido)", "note": "It's within the check.", "ωB97M-V": 358.9, "PBE0-D3(BJ)": 364.1, "r²SCAN-D4": 374.8, "ωB97M(2)": 367.8, "CCSD(T)": 362.9}, {"member": "TaCl4(OH) (Z = OH, hydroxo)", "note": "It's within the check.", "ωB97M-V": 363.2, "PBE0-D3(BJ)": 371.4, "r²SCAN-D4": 383.7, "ωB97M(2)": 372.8, "CCSD(T)": 367.8}, {"member": "TaCl4(OMe) (Z = OMe, methoxo)", "note": "It's within the check.", "ωB97M-V": 370.6, "PBE0-D3(BJ)": 378.7, "r²SCAN-D4": 390.1, "ωB97M(2)": 382.3, "CCSD(T)": 377.9}, {"member": "TaCl4(OEt) (Z = OEt, ethoxo)", "note": "It's within the check.", "ωB97M-V": 372.0, "PBE0-D3(BJ)": 378.3, "r²SCAN-D4": 389.0, "ωB97M(2)": 381.3, "CCSD(T)": 376.7}, {"member": "TaCl4(OiPr) (Z = OiPr, isopropoxo)", "note": "It's within the check.", "ωB97M-V": 372.3, "PBE0-D3(BJ)": 379.2, "r²SCAN-D4": 389.0, "ωB97M(2)": 381.9, "CCSD(T)": 377.1}, {"member": "TaCl4(OtBu) (Z = OtBu, tert-butoxo)", "note": "It's within the check.", "ωB97M-V": 373.3, "PBE0-D3(BJ)": 379.6, "r²SCAN-D4": 388.1, "ωB97M(2)": 382.1, "CCSD(T)": 377.6}, {"member": "TaCl4(OSiH3) (Z = OSiH3, siloxo)", "note": "It's within the check.", "ωB97M-V": 366.8, "PBE0-D3(BJ)": 375.2, "r²SCAN-D4": 385.5, "ωB97M(2)": 375.9, "CCSD(T)": 371.5}, {"member": "TaCl4(acac) (Z = acac, acetylacetonato)", "note": "It's within the check. The DFT code warned of TaCl3(acac) in CCSD(T) (reference not lowest), so that method's value is less sure.", "ωB97M-V": 377.0, "PBE0-D3(BJ)": 355.1, "r²SCAN-D4": 357.2, "ωB97M(2)": 371.5, "CCSD(T)": 360.4}, {"member": "TaCl4(Me-amd) (Z = Me-amd, N,N'-dimethylacetamidinato)", "note": "It's within the check.", "ωB97M-V": 363.4, "PBE0-D3(BJ)": 369.9, "r²SCAN-D4": 382.5, "ωB97M(2)": 372.1, "CCSD(T)": 366.9}], "agreement": {"margin": 4.0, "all methods": {"on_each_member's_sign": {"agree": 22, "disagree": 0}, "on_each_pair's_order": {"agree": 151, "disagree": 16, "too_close_to_tell": 64}}, "PBE0-D3(BJ) against ωB97M-V": {"on_each_member's_sign": {"agree": 22, "disagree": 0}, "on_each_pair's_order": {"agree": 162, "disagree": 14, "too_close_to_tell": 55}, "mean_difference": 6.33, "mean_absolute_difference_as_percent_of_the_mean_size": 2.3, "mean_absolute_difference_in_changes_between_members_as_percent_of_their_mean_size": 31.0}, "r²SCAN-D4 against ωB97M-V": {"on_each_member's_sign": {"agree": 22, "disagree": 0}, "on_each_pair's_order": {"agree": 154, "disagree": 16, "too_close_to_tell": 61}, "mean_difference": 17.0, "mean_absolute_difference_as_percent_of_the_mean_size": 5.2, "mean_absolute_difference_in_changes_between_members_as_percent_of_their_mean_size": 42.6}, "ωB97M(2) against ωB97M-V": {"on_each_member's_sign": {"agree": 22, "disagree": 0}, "on_each_pair's_order": {"agree": 170, "disagree": 6, "too_close_to_tell": 55}, "mean_difference": 9.17, "mean_absolute_difference_as_percent_of_the_mean_size": 2.7, "mean_absolute_difference_in_changes_between_members_as_percent_of_their_mean_size": 15.5}, "CCSD(T) against ωB97M-V": {"on_each_member's_sign": {"agree": 22, "disagree": 0}, "on_each_pair's_order": {"agree": 166, "disagree": 10, "too_close_to_tell": 55}, "mean_difference": 3.93, "mean_absolute_difference_as_percent_of_the_mean_size": 1.5, "mean_absolute_difference_in_changes_between_members_as_percent_of_their_mean_size": 19.9}}}, {"quantity": "the length of the bond that breaks, in Å", "methods_and_checks": ["Relaxed in PBE0-D3(BJ), in the DFT code. On 33 measured gas-phase bond lengths, PBE0-D3(BJ) is off by a mean of 0.009 Å (0.5%), and passes the marks that were set beforehand."], "members": [{"member": "TaCpCl4 (Z = Cp)", "PBE0-D3(BJ)": 2.348}, {"member": "TaHCl4 (Z = H)", "PBE0-D3(BJ)": 2.29}, {"member": "TaMeCl4 (Z = Me)", "PBE0-D3(BJ)": 2.313}, {"member": "TaEtCl4 (Z = Et)", "PBE0-D3(BJ)": 2.313}, {"member": "Ta(CF3)Cl4 (Z = CF3, trifluoromethyl)", "PBE0-D3(BJ)": 2.285}, {"member": "Ta(SiH3)Cl4 (Z = SiH3, silyl)", "PBE0-D3(BJ)": 2.296}, {"member": "TaFCl4 (Z = F)", "PBE0-D3(BJ)": 2.314}, {"member": "TaCl5 (Z = Cl)", "PBE0-D3(BJ)": 2.313}, {"member": "TaCl4Br (Z = Br)", "PBE0-D3(BJ)": 2.313}, {"member": "TaCl4I (Z = I)", "PBE0-D3(BJ)": 2.311}, {"member": "TaCl4(NH2) (Z = NH2, amido)", "PBE0-D3(BJ)": 2.319}, {"member": "TaCl4(NMe2) (Z = NMe2, dimethylamido)", "PBE0-D3(BJ)": 2.329}, {"member": "TaCl4(NEtMe) (Z = NEtMe, ethylmethylamido)", "PBE0-D3(BJ)": 2.338}, {"member": "TaCl4(NEt2) (Z = NEt2, diethylamido)", "PBE0-D3(BJ)": 2.338}, {"member": "TaCl4(OH) (Z = OH, hydroxo)", "PBE0-D3(BJ)": 2.34}, {"member": "TaCl4(OMe) (Z = OMe, methoxo)", "PBE0-D3(BJ)": 2.334}, {"member": "TaCl4(OEt) (Z = OEt, ethoxo)", "PBE0-D3(BJ)": 2.345}, {"member": "TaCl4(OiPr) (Z = OiPr, isopropoxo)", "PBE0-D3(BJ)": 2.344}, {"member": "TaCl4(OtBu) (Z = OtBu, tert-butoxo)", "PBE0-D3(BJ)": 2.344}, {"member": "TaCl4(OSiH3) (Z = OSiH3, siloxo)", "PBE0-D3(BJ)": 2.334}, {"member": "TaCl4(acac) (Z = acac, acetylacetonato)", "PBE0-D3(BJ)": 2.339}, {"member": "TaCl4(Me-amd) (Z = Me-amd, N,N'-dimethylacetamidinato)", "PBE0-D3(BJ)": 2.344}]}]}